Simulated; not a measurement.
{"material": "amorphous Fe₇₅B₁₅W₁₀", "nominal_atomic_percent": {"B": 15.0, "Fe": 75.0, "W": 10.0}, "how_its_cells_were_made": "The learned potential PET-OMat-S 1.0 cooled 4 melts of about 100 atoms (starting temperature 3300 to 3800 K) at 91 to 110 K/ps, with its pressure corrected to DFT's, to 45% of their starting temperature, and then to 300 K in a few ps. VASP, in r²SCAN at one k-point, with collinear spin from a ferromagnetic start, then relaxed each glass's atoms and volume at 0 K. So fast a quench leaves more disorder than a real glass has, and the composition may really crystallise or unmix.", "cell": "Number 1 of 4. One cell's values scatter about the glass's.", "atoms_in_the_cell": {"B": 14, "Fe": 73, "W": 10}, "structure": {"method": "A learned potential's quench, relaxed in r²SCAN by VASP.", "cubic_cell_side_angstrom": 10.339, "positions_angstrom": {"B": [[8.41, 4.97, 4.5], [3.12, 4.73, 0.99], [2.59, 8.71, 2.5], [2.38, 10.28, 7.19], [7.44, 2.26, 2.55], [7.21, 2.98, 6.8], [2.94, 0.83, 0.11], [6.09, 7.48, 0.27], [9.87, 4.24, 8.34], [10.28, 7.51, 5.39], [3.71, 6.9, 7.06], [5.95, 4.35, 9.47], [9.29, 1.4, 0.06], [7.86, 7.71, 9.67]], "Fe": [[7.8, 4.01, 8.56], [3.59, 8.72, 6.25], [5.6, 3.31, 5.3], [1.49, 4.0, 9.9], [2.19, 6.55, 0.24], [2.12, 8.11, 8.26], [1.23, 4.36, 2.07], [8.93, 4.26, 2.5], [5.24, 0.26, 4.1], [5.46, 1.98, 2.43], [6.54, 6.5, 8.64], [0.89, 10.17, 8.76], [1.95, 4.54, 4.72], [3.43, 0.32, 2.12], [5.12, 4.02, 1.08], [9.9, 9.99, 1.15], [0.72, 5.94, 8.64], [9.85, 5.4, 6.35], [2.59, 1.87, 8.58], [3.98, 4.29, 3.18], [0.98, 10.06, 2.97], [0.76, 7.65, 2.01], [1.91, 9.35, 0.56], [8.11, 6.42, 2.99], [7.5, 8.62, 7.66], [9.79, 0.95, 4.73], [4.33, 8.27, 3.72], [6.01, 9.27, 5.8], [7.73, 0.27, 3.45], [5.12, 5.11, 7.44], [9.51, 0.36, 7.18], [6.1, 5.77, 4.51], [1.66, 6.58, 6.34], [3.77, 6.06, 5.15], [9.52, 3.66, 0.1], [5.65, 6.69, 2.24], [3.59, 9.96, 8.93], [0.04, 2.15, 8.69], [0.02, 5.99, 3.88], [1.82, 7.79, 4.27], [7.29, 3.02, 0.61], [4.64, 7.85, 8.69], [1.28, 3.95, 7.27], [8.78, 6.17, 8.48], [4.04, 8.3, 0.87], [5.45, 2.67, 7.89], [6.62, 4.24, 2.88], [9.95, 7.99, 7.41], [5.75, 9.59, 1.92], [8.2, 6.95, 5.51], [3.74, 2.2, 4.3], [10.19, 3.53, 4.53], [3.48, 3.64, 6.47], [1.08, 1.59, 0.56], [9.57, 8.52, 3.61], [2.72, 10.18, 4.53], [7.86, 2.84, 4.49], [6.33, 9.36, 9.86], [3.87, 3.72, 9.35], [9.92, 5.86, 0.93], [5.71, 7.16, 6.38], [9.29, 2.85, 6.68], [5.66, 10.32, 7.94], [6.84, 8.26, 3.86], [4.59, 5.98, 10.28], [0.93, 9.33, 5.96], [7.34, 4.92, 6.38], [3.12, 2.64, 1.19], [8.76, 9.79, 9.36], [2.98, 5.59, 8.33], [7.54, 0.68, 1.01], [2.95, 6.39, 2.56], [8.65, 9.25, 5.55]], "W": [[4.17, 1.05, 6.41], [5.13, 1.37, 10.22], [8.01, 8.37, 1.41], [7.37, 5.59, 0.54], [10.27, 7.93, 9.95], [9.57, 1.95, 2.3], [1.48, 1.76, 6.07], [7.65, 1.55, 8.73], [7.24, 0.97, 6.1], [1.65, 2.14, 3.28]]}}, "density": {"method": "The volume that VASP's r²SCAN gave after the learned potential's quench.", "known_error": "Against 31 measured amorphous metals it was 3% high on average, and its root-mean-square error in a change was 9%.", "g_per_cm3": 9.12}}